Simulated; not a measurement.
{"formula": "Sr3MnTa2O9", "space_group": "P-3m1", "property": "band gap and magnetic moments under pressure", "method": {"name": "r²SCAN+U (U = 1.7 eV on Mn), from cells of slightly less and more volume with the shape and atoms relaxed, at 0 K", "program": "dft", "known_error": "In our tests of r²SCAN on nine mostly stiff crystals without moments, the gap's dE/d ln V was on average 1.0 eV from the measured one and its dE/dP 7 meV per GPa, though a soft crystal's error per GPa can be many times that, and those tests say nothing of a magnet's slopes."}, "notes": ["The slopes leave out spin–orbit coupling, which can change them.", "The remaining notes are on the crystal's structure and ground state.", "In our tests on oxides of divalent Mn or Ni, the gap in r²SCAN with a U was mostly too narrow, by up to 1.8 eV.", "r²SCAN+U can choose the wrong magnetic order, or give one to a crystal that really has none."], "caution": "Some of these results are doubtful; see the notes after them.", "values": {"gap_slope_with_pressure_meV_per_GPa": null, "gap_slope_with_log_volume_eV": null, "least_direct_gap_slope_with_log_volume_eV": null, "log_moment_slope_with_log_volume": null, "hydrostatic_bulk_modulus_GPa": null}, "structure": {"cell": {"a": 5.715, "c": 7.049}, "sites": [["Sr", "1a", 0, 0, 0], ["Sr", "2d", "1/3", "2/3", 0.338], ["Mn", "1b", 0, 0, 0.5], ["Ta", "2d", "1/3", "2/3", 0.8259], ["O", "3e", 0.5, 0, 0], ["O", "6i", 0.1717, 0.8283, 0.6779]], "relaxed_in": "r²SCAN+U (U = 1.7 eV on Mn)", "starting_structure": "a calculated one, made by putting other elements into a structure from the Materials Project or the Crystallography Open Database and relaxing it with the learned potential PET-OMat"}, "ground_state": {"method": "r²SCAN+U", "program": "dft", "energy_above_hull_meV_per_atom": 0, "band_gap_eV": 1.99, "band_gap_with_spin_orbit_eV": 1.92, "magnetic_order": "antiferromagnetic"}, "notes_on_the_results": {"notes": ["Under pressure the cell has a strain that costs next to nothing, so no slope is given.", "Its elastic constants didn't settle whether the structure is mechanically stable, and these results are for it with its symmetry kept."]}, "run_times": {"this_property": ["r²SCAN+U relaxation in a fixed cell, 5 runs (30 atoms, 96 k-points, spin-polarised): from 93 s (6 steps) to 2.4 min (8 steps) on 16 vCPUs (AMD EPYC), summing to 9.4 min."]}}